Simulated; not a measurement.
{"fragment": "CHC(CF3)O", "formula": "C3HOF3", "face": "Rh(111)", "about": "Part of a network of reactions for the thermal atomic layer deposition of Rh on itself. The slab was cut from the crystal at rev-vdW-DF2's lattice (a = 3.811 Å), and is 6.6 Å thick, with its lowest 50% of atoms held. In rev-vdW-DF2's tests of this slab with Cl, CO and an adatom, a finer k-mesh than the energies' moved an energy of adsorption by up to 0.01 eV (0.6%), a wider cell (where the site was the same) by 0.04 eV (2.1%), and more held layers by 0.06 eV (3.0%), where the percentages are of those energies' mean size. The clean slab has no moment in rev-vdW-DF2, but r²SCAN+rVV10 has a magnetic state that is 3 meV an atom lower, which isn't used.", "method": "Plane-wave PAW DFT. rev-vdW-DF2 made the structures and vibrations, from starts that learned potentials proposed, and r²SCAN+rVV10, optB88-vdW and RPBE are single points on those structures. optB88-vdW is close kin to rev-vdW-DF2, so their agreement shows little, and RPBE has no dispersion, so it binds large fragments too weakly. A star marks what is adsorbed. Each fragment is alone in its cell on a clean face, where a film that grows is crowded and rough. Energies are electronic, with no zero-point energy unless they say so. The slab is Rh64, with its lowest 32 atoms held, in a cell of 1.01 nm² by 25 Å, with a dipole correction. Its k-mesh is 2×2 shifted for structures and 3×3 shifted for energies, which are extrapolated from a Gaussian smearing of 0.2 eV. Each energy had a search for lower electronic states. rev-vdW-DF2's also tested for a magnet, and the other methods have spin only where it found one. Free molecules and solids were relaxed in rev-vdW-DF2 too, in cells and meshes of their own, and each method has one cutoff for them and the slab. Atoms count as bonded within 1.22 times the sum of their covalent radii plus 0.1 Å, and hollows of different stacking aren't told apart. Wavenumbers are with the slab held still, so by the reduced mass the stretch of a bond to one of its atoms is too low, by up to about half where that atom is much the lighter.", "search": "The learned potential PET-MAD relaxed 64 starts, which were made by docking it at random sites. It then tried 32 changes to the lowest. Another learned potential relaxed 96 more starts. DFT relaxed 5 of the proposed structures.", "known_errors": ["Against 9 binding energies of H, O and small molecules on Ru, Rh and Ir, derived from measurements, the mean absolute error was 0.33 eV (29% of the mean size) in rev-vdW-DF2, 0.49 (43%) in r²SCAN+rVV10, 0.33 (29%) in optB88-vdW and 0.29 (25%) in RPBE. In rev-vdW-DF2, all of them were too strong. RPBE's error is mostly that of NH₃ and two alkanes, which it binds too weakly or not at all. In rev-vdW-DF2, 7 differences between them of over 0.2 eV (0.61 on average) were 25% off, and 100% had the right sign. So rev-vdW-DF2 missed our pass mark (0.2 eV and 25%, with differences under 50% off and 85% right in sign). Trends between faces are barely tested. No measured case had a halogen, a precursor or a large ligand, or was on Mo or a compound.", "A random 75 early fragments were searched again, about three times as hard and from another seed. In rev-vdW-DF2 that found a state over 0.1 eV lower (3% of a mean formation energy) in 6 of them, by at most 0.8 eV. The larger ones among them had had about 50 to 65 starts on PET-MAD, where later ones have 112."], "first_starts_that_became_something_else_on_PET-MAD": {"CHFC(CF2)O*": 1, "CC(CF3)O* + H*": 1}, "formation_energy_eV": {"reaction": "3 CH4(g) + H2O(g) + 3 HF(g) → CHC(CF3)O* + 8 H2(g)", "rev-vdW-DF2": 4.65, "r²SCAN+rVV10": 4.8, "optB88-vdW": 4.55, "RPBE": 6.49, "range": "1.94 eV, 38% of their mean size (0.25 eV without RPBE)", "signs": "agree"}, "in_rev-vdW-DF2": {"bonded": "C to 3 Rh; C to 1 Rh; O to 1 Rh", "bonds_to_the_slab_Å": {"C1–Rh(s)": [2.01, 2.12, 2.44], "C3–Rh(s)": [2.23], "O4–Rh(s)": [2.03]}, "own_bonds_Å": {"C1–H2": 1.11, "C1–C3": 1.45, "C3–O4": 1.32, "C3–C5": 1.53, "C5–F6": 1.35, "C5–F7": 1.35, "C5–F8": 1.35}, "bader_charge_e": -0.66, "bader_charges_e": {"C1": -0.28, "H2": 0.07, "C3": 0.65, "O4": -0.98, "C5": 1.76, "F6": -0.61, "F7": -0.64, "F8": -0.63}, "work_function_eV": {"clean": 5.43, "with_it": 5.73}, "d_band_centre_of_the_bonded_atoms_when_clean_eV": -1.77, "largest_move_of_a_slab_atom_Å": 0.11, "wavenumbers_cm-1": "41 47 56 120 161 171 252 344 378 451 489 530 588 617 643 715 764 989 1081 1095 1110 1248 1253 2847", "poses_and_their_eV_above_it_on_the_structures_mesh": [["C to 3 Rh; C to 1 Rh; O to 1 Rh", 0.0], ["C to 3 Rh; C to 1 Rh; O to 1 Rh", 0.04], ["C to 2 Rh; O to 1 Rh", 0.04], ["C to 2 Rh; O to 1 Rh", 0.05]], "structure_Å": "C1 0.00 0.00 1.55; H2 0.82 0.46 2.14; C3 -1.32 0.13 2.13; O4 -2.26 -0.79 2.02; C5 -1.56 1.07 3.31; F6 -1.48 0.39 4.48; F7 -0.64 2.07 3.36; F8 -2.78 1.65 3.25; Rh(s) -1.14 1.05 0.11; Rh(s) 0.27 -1.33 0.07; Rh(s) 1.59 1.04 0.02; Rh(s) -2.50 -1.31 0.07"}, "run_times": ["a search for a fragment's poses with the learned potential PET-MAD (72 atoms): 214 s on 16 vCPUs (AMD EPYC).", "relaxations with a learned potential, and not DFT (72 atoms): 19 s on one shared H100.", "rev-vdW-DF2 relaxation of a slab, 6 runs (64 to 72 atoms): 27 to 290 s each on 16 vCPUs (AMD EPYC, Intel Xeon).", "rev-vdW-DF2 single point on a slab, with a search for lower electronic states, 4 runs (64 to 72 atoms): 18 to 346 s each on 16 vCPUs (AMD EPYC).", "r²SCAN+rVV10 single point on a slab, with a search for lower electronic states, 2 runs (64 to 72 atoms): 101 to 272 s each on 16 vCPUs (AMD EPYC).", "optB88-vdW single point on a slab, with a search for lower electronic states, 2 runs (64 to 72 atoms): 40 to 160 s each on 16 vCPUs (AMD EPYC).", "RPBE single point on a slab, with a search for lower electronic states, 2 runs (64 to 72 atoms): 29 to 51 s each on 16 vCPUs (AMD EPYC).", "rev-vdW-DF2 force constants of an adsorbate by finite differences in the DFT code, 2 runs (72 atoms): 396 to 1,083 s each on 16 vCPUs (AMD EPYC, Intel Xeon)."]}